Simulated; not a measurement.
{"formula": "La4MgPd", "space_group": "F-43m", "property": "electric field gradients and quadrupole couplings", "method": {"name": "r²SCAN", "program": "our DFT code", "known_error": "In our tests on 74 crystals, 83 quadrupole couplings of various elements lay typically 10% from the measured ones, and within 25% four times in five, though small ones can be far off."}, "notes": ["The gradients are for atoms at rest. Vzz is the tensor's principal value of largest size. A coupling is the size of eQVzz/h, for the isotope's tabulated quadrupole moment Q (Stone, IAEA, INDC(NDS)-0833, 2021). A site's number counts its element's sites in the structure's order.", "The gradient at Pd is what is left of large parts that cancel. In our repeats of gradients over 0.3 × 10²¹ V/m² that passed our other checks, our DFT code's and VASP's sizes differed by over a quarter at 3 of 36 sites of Pd and 12 of 55 of Pt."], "caution": "Some of these results are doubtful; see the notes after them.", "structure": {"cell": {"a": 14.545}, "sites": [["La", "16e", 0.0979, 0.0979, 0.0979], ["La", "24f", 0.3145, 0, 0], ["La", "24g", 0.558, 0.25, 0.25], ["Mg", "16e", 0.328, 0.328, 0.328], ["Pd", "16e", 0.893, 0.893, 0.893]], "relaxed_in": "r²SCAN", "starting_structure": "a calculated one from the Alexandria database"}, "values": {"sites": {"La1": {"Vzz_1e21_V_per_m2": -6.52, "asymmetry": 0.0, "Vzz_axis": "along ⟨111⟩", "isotope": "139La", "quadrupole_coupling_size_MHz": 32.5, "highest_NQR_line_MHz": 6.96}, "La2": {"Vzz_1e21_V_per_m2": -3.22, "asymmetry": 0.25, "Vzz_axis": "along ⟨110⟩ (towards a neighbouring Mg)", "isotope": "139La", "quadrupole_coupling_size_MHz": 16.1, "highest_NQR_line_MHz": 3.42}, "La3": {"Vzz_1e21_V_per_m2": -6.53, "asymmetry": 0.6, "Vzz_axis": "along ⟨110⟩", "isotope": "139La", "quadrupole_coupling_size_MHz": 32.5, "highest_NQR_line_MHz": 6.7}, "Mg": {"Vzz_1e21_V_per_m2": 0.32, "asymmetry": 0.0, "isotope": "25Mg", "quadrupole_coupling_size_MHz": 1.55, "highest_NQR_line_MHz": 0.464}, "Pd": {"Vzz_1e21_V_per_m2": 14.0, "asymmetry": 0.0, "isotope": "105Pd", "quadrupole_coupling_size_MHz": 224, "highest_NQR_line_MHz": 67.1}}}, "ground_state": {"method": "r²SCAN", "program": "our DFT code", "energy_above_hull_meV_per_atom": 0, "magnetic_order": "none"}, "notes_on_the_results": {"notes": ["At Mg and Pd, a coarser mesh of k-points may change the gradient by up to a quarter, or by 0.04 × 10²¹ V/m² where it is small."]}, "run_times": {"this_property": ["Our DFT code, r²SCAN single point with electric field gradients, 2 runs (24 atoms): 27 s (5×5×5 k-mesh) and 32 s (7×7×7 k-mesh) on 16 vCPUs (Intel Xeon)."]}}